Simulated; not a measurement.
{"formula": "Sc2As", "space_group": "P-62m", "property": "a calculation that gave no result", "of": {"calculation": "magnetocrystalline anisotropy", "settings": {"functional": "r2SCAN", "self-consistent": false}}, "method": {"name": "magnetocrystalline anisotropy, for the crystal as relaxed in r²SCAN", "program": "dft"}, "caution": "The crystal's structure or ground state is in some doubt; see the notes after the results.", "structure": {"cell": {"a": 7.305, "c": 3.879}, "sites": [["Sc", "3f", 0.4056, 0, 0], ["Sc", "3g", 0.743, 0, 0.5], ["As", "1a", 0, 0, 0], ["As", "2d", "1/3", "2/3", 0.5]], "relaxed_in": "r²SCAN", "starting_structure": "a calculated one from the Alexandria database"}, "ground_state": {"method": "r²SCAN", "program": "dft", "energy_above_hull_meV_per_atom": 25, "magnetic_order": "ferromagnetic"}, "notes_on_the_results": {"notes": ["The anisotropy is not settled, since the spins' response to spin–orbit coupling could not be solved.", "The remaining notes are on the crystal's structure and ground state.", "Another structure of this formula, one built by analogy with a form of Sc₂Sb, in space group P4/nmm, lies 23 meV per atom below the crystal.", "DFT often gives a metal weak moments that the real one lacks, so this one's may not be real."]}, "run_times": {"this_calculation": ["r²SCAN single point with force-theorem magnetic anisotropy, stopped by an error (9 atoms, 250 k-points, spin-polarised): 77 s on 16 vCPUs (Intel Xeon)."]}}